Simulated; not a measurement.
{"formula": "BaCa6O(AsO4)4", "space_group": "R-3m", "property": "large polarons", "method": {"name": "r²SCAN, by Fröhlich's model and Feynman's solution of it, from the band masses, the Born charges and the vibrations at Γ", "program": "dft", "known_error": "In our tests on six simple semiconductors and halides, the electrons' coupling lay within 20% of the value that follows from measurements in five (listed by Devreese, arXiv:cond-mat/0004497) and was half of it in CuCl (whose measured phonon we took from memory), and holes, edges of d or f bands and compounds of Pb, Bi or Po weren't tested."}, "notes": ["Spin–orbit coupling is left out. Where an edge is made of the levels of As, other than s levels, it can change that carrier's mass severalfold, and the other values change with the mass.", "Masses are in electron masses, at the polar phonons' energy from each band edge, and α is the Fröhlich coupling. The model leaves out short-range forces, which can trap a carrier whatever its α.", "Here k is in the reciprocal vectors of the cell that is given.", "The remaining notes are on the crystal's structure and ground state.", "The gap in r²SCAN is typically 20 to 30% too narrow, by our tests."], "caution": "Some of these results are doubtful; see the notes after them.", "structure": {"cell": {"a": 7.249, "c": 25.952}, "sites": [["Ba", "3a", 0, 0, 0], ["Ca", "18h", 0.1535, 0.8465, 0.4373], ["As", "6c", 0, 0, 0.1343], ["As", "6c", 0, 0, 0.3171], ["O", "3b", 0, 0, 0.5], ["O", "6c", 0, 0, 0.1995], ["O", "6c", 0, 0, 0.383], ["O", "18h", 0.1252, 0.8748, 0.707], ["O", "18h", 0.1277, 0.8723, 0.116]], "relaxed_in": "r²SCAN", "starting_structure": "a guess, made by putting other elements into another crystal's structure, and relaxing or resizing it with learned potentials"}, "values": {"electron_frohlich_coupling": null, "electron_polaron_binding_meV": null, "electron_polaron_mass_m_e": null, "hole_frohlich_coupling": null, "hole_polaron_binding_meV": null, "hole_polaron_mass_m_e": null, "mean_longitudinal_polar_phonon_meV": null}, "ground_state": {"method": "r²SCAN", "program": "dft", "energy_above_hull_meV_per_atom": 0, "magnetic_order": "none"}, "notes_on_the_results": {"notes": ["A polar vibration is so soft that the coupling depends on small errors in the forces. The lowest polar one lies at 8i cm⁻¹, and its kinetic energy is 71% O, 13% Ca and 13% Ba. Adding (2.5 meV)² to the square of each vibration's energy changes the coupling by more than our limit of 8%.", "ε∞ is 3.11 and ε₀ is too large to be sure of, and 1/ε∞ − 1/ε₀, as a mean over directions, is 0.333. The longitudinal polar modes that screen most lie between 2 and 111 meV. One mean stands for them only roughly. Of all this, only ε∞ counts as a value.", "Electrons, at Γ: the conductivity mass is 0.48, and α uses ⟨√m⟩² = 0.48. Summed over the polar modes, α is 7.71, and with a mean phonon of 20 meV the length √(ħ/2mω) is 19.8 Å. The polaron is bound by 186 meV, and its mass is 12. The polaron's binding and mass are unsure, since so strongly coupled a carrier may well trap itself and hop, which a large polaron's model doesn't describe. None of these numbers for the electrons counts as a value, since they rest on that soft vibration.", "Holes, at the zone-boundary point k = (0.5, 0, 0.5): their bands are flat in some direction, so they have no mass, and the model doesn't apply.", "The lowest vibration at Γ, at 8i cm⁻¹, is too near zero to tell whether the crystal would distort."]}, "run_times": {"this_property": ["r²SCAN DFPT Γ-point phonons, permittivity and Born charges with their ground state (28 atoms, 25 k-points, further k-points of its own for the field's response): 63 s on 16 vCPUs (AMD EPYC).", "r²SCAN single point with band energies, 2 runs (28 atoms, 25 k-points): 17 s (bands at 56 k-points) and 24 s (bands at 98 k-points) on 16 vCPUs (AMD EPYC).", "r²SCAN single point with band energies, 2 runs (28 atoms, 25 k-points, bands at 11 k-points): 50 to 53 s each on 4 vCPUs (Intel Xeon).", "Together these used 35 vCPU-minutes."]}}